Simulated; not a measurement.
{"formula": "Cu7ZnSi2", "space_group": "I4/mmm", "property": "electric field gradients and quadrupole couplings", "method": {"name": "r²SCAN", "program": "dft", "known_error": "In our tests on 74 crystals, 83 quadrupole couplings of various elements lay typically 10% from the measured ones, and within 25% four times in five, though small ones can be far off."}, "caution": "Some of these results are doubtful; see the notes after them.", "values": {"sites": null}, "structure": {"cell": {"a": 3.966, "c": 16.565}, "sites": [["Cu", "2a", 0, 0, 0], ["Cu", "4d", 0, 0.5, 0.25], ["Cu", "8g", 0, 0.5, 0.0936], ["Zn", "2b", 0, 0, 0.5], ["Si", "4e", 0, 0, 0.1684]], "relaxed_in": "r²SCAN", "starting_structure": "a calculated one from the Alexandria database"}, "ground_state": {"method": "r²SCAN", "program": "dft", "energy_above_hull_meV_per_atom": 87, "magnetic_order": "none"}, "notes_on_the_results": {"notes": ["The gradients are for atoms at rest. Vzz is the tensor's principal value of largest size, in 10²¹ V/m², and η its asymmetry. C_Q is the size of eQVzz/h, for ⁶³Cu, which has spin 3/2 and Q = −220 mb (Stone, IAEA, INDC(NDS)-0833, 2021). A site's number counts its element's sites in the structure's order. None is given as a value, since a gradient at Cu didn't settle.", "The gradient at Cu1 didn't settle, since its Vzz of about +0.24 changes by 0.07 on a coarser mesh of k-points.", "At Cu2, Vzz = −1.23 along c (towards a neighbouring Cu) and η = 0, so ⁶³Cu has C_Q = 6.55 MHz and its NQR line at 3.27 MHz.", "At Cu3, Vzz = +1.78 at right angles to c and η = 0.40, so ⁶³Cu has C_Q = 9.48 MHz and its NQR line at 4.87 MHz.", "By Löwdin's projections, Cu2's d orbitals hold 9.72 electrons, and dxy + dx²−y² − (dxz + dyz)/2 − dz² is +0.02, with z along the axis of Vzz; Cu3's d orbitals hold 9.76 electrons, and dxy + dx²−y² − (dxz + dyz)/2 − dz² is −0.06, with z along the axis of Vzz. These counts move charge from anions to cations, so they compare only between sites with like neighbours, and to about 0.03 electron. A positive imbalance makes Vzz more positive, but uneven p orbitals, which aren't counted, often outweigh it.", "Vzz at other sites: Zn +1.28, Si +1.62.", "At another element's site that isn't called unsure, a coarser mesh of k-points may change the gradient by up to a quarter, or by 0.04 × 10²¹ V/m² where it is small."]}, "run_times": {"this_property": ["r²SCAN single point with electric field gradients, 2 runs (10 atoms): 10 s (1,600 k-points) and 17 s (3,087 k-points) on 16 vCPUs (Intel Xeon).", "r²SCAN single point (10 atoms, 675 k-points): 29 s on 4 vCPUs (Intel Xeon).", "Together these used 9.1 vCPU-minutes."]}}